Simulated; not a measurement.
{"formula": "InGa3As4", "space_group": "P-43m", "property": "point defect", "of": {"defect": "interstitial As"}, "method": {"name": "r²SCAN+rVV10 supercell at one k-point, searched from several starting structures in PBEsol, corrected for its size, and set against HSE06's band edges", "program": "VASP 6.6.1, with our DFT code for the band edges and the permittivity, and pydefect 0.10.1 for the correction", "known_error": "This sort of defect wasn't checked systematically, but donors' levels deeper than 0.1 eV were 0.4 eV from measured ones on average, and anion vacancies' 0.6 eV; formation energies were 0.5 eV off for Schottky and Frenkel pairs, nearly all in halides, and a like calculation of neutral oxygen vacancies was 0.8 eV off."}, "notes": ["Charges from +3 to −3 were calculated, in a supercell of 48 atoms whose images lie 10.0 Å apart. There, at one mean-value k-point, away from Γ, VASP relaxed 24 defect structures with PBEsol, and then, with r²SCAN+rVV10, the best at each charge that the defect held. A relaxation stops, often at its first step in the second functional, once it is predicted to gain under 4 meV more in the first or 8 meV in the second, and that gain is counted. One that runs out of steps may have up to 50 meV left. The size correction (after Kumagai and Oba) uses a static permittivity of 14.3."], "caution": "Some of these results are doubtful; see the notes after them.", "values": {"host_band_gap_eV": 1.0, "stable_charges": [1, 0], "transition_levels": [{"charges": "+1/0", "above_valence_band_eV": 0.99, "below_conduction_band_eV": 0.01, "kind": "shallow donor"}], "formation_energy_with_fermi_level_at_valence_band_top_eV": {"+3": 3.18, "+2": 3.14, "+1": 2.18, "0": 3.18, "-1": 4.2}, "formation_energy_with_fermi_level_in_mid_gap_eV": 2.68, "growth_for_these_energies": {"favours_the_defect": "most", "chemical_potentials_from_elements_at_0_K_eV": {"As": 0.0}, "in_equilibrium_with": ["the phases into which the crystal would decompose, in its place", "elemental As"]}, "opposite_growth": {"chemical_potentials_from_elements_at_0_K_eV": {"As": -0.72}, "in_equilibrium_with": ["the phases into which the crystal would decompose, in its place", "elemental In", "solid GaAs from the Materials Project"], "adds_to_formation_energy_eV": 0.72}}, "structure": {"cell": {"a": 5.757}, "sites": [["In", "1a", 0, 0, 0], ["Ga", "3c", 0, 0.5, 0.5], ["As", "4e", 0.2596, 0.2596, 0.2596]], "relaxed_in": "r²SCAN+rVV10", "starting_structure": "an ordered model of a disordered alloy, made by putting other elements into a structure from the Materials Project or the Crystallography Open Database and relaxing it with the learned potential PET-OMat"}, "ground_state": {"method": "r²SCAN+rVV10", "program": "our DFT code", "energy_above_hull_meV_per_atom": 20, "magnetic_order": "none"}, "notes_on_the_results": {"notes": ["Aligned by the mean electrostatic potential, HSE06's valence-band top lies 0.15 eV below r²SCAN+rVV10's, and its conduction-band bottom 0.24 eV above r²SCAN+rVV10's, whose gap is 0.61 eV with the supercell's settings. Unless it is said below, a deep level stays put while those edges move, so its depth changes by that edge's shift.", "The level (+1/0) is shallow: no deeper state of its electron was found by a search that began in PBEsol, and a hydrogen-like model with a calculated band mass of 0.068 free-electron masses binds it by under 0.01 eV. No negative state was found to be stable in the gap (though the crossing (+1/−1) lies only 0.01 eV inside the conduction band).", "At a charge of +1, it has 1 Ga at 2.33 Å and 2 As at 2.41 Å, and one Ga atom has moved 1.0 Å away from it.", "At a charge of −1 it or the atoms near it can rearrange, but the best such structure that was found misses being stable by 0.02 eV where it comes nearest: it has 2 Ga at 2.34 to 2.46 Å, 1 As at 2.52 Å and 1 In at 2.79 Å, and one As atom has moved 1.3 Å away from it.", "These energies put the crystal 20 meV per atom above its competing phases of other formulas, which is within the functional's error, so it is taken as level with them, which narrows the chemical potentials' range or fixes them.", "With the Fermi level at the valence-band top, the formation energy is 8.74 eV at a charge of −3. By these runs that charge is never stable, and in a larger cell the defect may not keep it.", "The size correction reaches 1.5 eV, so the energy at a charge of +3 is less sure. Only its likeliest places were calculated, so a lower one may have been missed. Only the nearest neighbours are listed, so longer bonds may be left out.", "The remaining notes are on the crystal's structure and ground state.", "At its size, the gap in r²SCAN+rVV10 is typically 20 to 40% too narrow, by our tests, and can be under half the real one."]}, "run_times": {"this_property": ["Our DFT code, r²SCAN single point, 2 runs (8 atoms): 5 s (54 k-points) and 7 s (256 k-points) on 4 vCPUs (AMD EPYC).", "Our DFT code, r²SCAN single point with band energies, 3 runs (8 atoms): from 5 s (128 k-points, bands at 2 k-points) to 11 s (128 k-points, bands at 48 k-points) on 4 vCPUs (AMD EPYC), summing to 21 s.", "Our DFT code, HSE06 single point with band energies (8 atoms, 5×5×5 k-mesh, bands at 1 k-point): 36 s on 16 vCPUs (AMD EPYC).", "Our DFT code, r²SCAN DFPT Γ-point phonons, permittivity and Born charges with their ground state (8 atoms, 256 k-points, 256-point k-mesh for the density and further k-points of its own for the field's response): 33 s on 16 vCPUs (AMD EPYC).", "pydefect, finite-size charge corrections, 27 runs: 2 to 3 s each on 4 vCPUs, summing to 59 s.", "Its runs, timed or not, include those on the perfect crystal, and any on an element, but not those behind its hull of competing phases."]}}